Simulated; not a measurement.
{"formula": "Mg4PdPt", "space_group": "C2/m", "property": "Bader charges", "method": {"name": "r²SCAN, with Bader's analysis of the density", "program": "our DFT code", "known_error": "In our tests on over 100 crystals, our DFT code's and VASP's mean charges of an element differed by 0.01 e in the median, and by about 0.3 e at most, in perchlorates, where our DFT code's match a calculation with all the electrons."}, "notes": ["A Bader charge is not an oxidation state: in a salt it's usually smaller, and in an alloy it also counts how the atoms share the space.", "Our own script averages the atoms' charges, and gives any maximum of the density on a bond between two like atoms of a non-metal or metalloid to those atoms.", "Electrons between the atoms, as in an electride, count as an atom's unless the density has a maximum there.", "The values leave out spin–orbit coupling."], "structure": {"cell": {"a": 10.492, "b": 3.254, "c": 6.496, "beta": 108.02}, "sites": [["Mg", "4i", 0.3533, 0, 0.1786], ["Mg", "4i", 0.354, 0, 0.6752], ["Pd", "2a", 0, 0, 0], ["Pt", "2c", 0, 0, 0.5]], "relaxed_in": "r²SCAN", "starting_structure": "a calculated one from the Alexandria database"}, "values": {"mean_charges_e": {"Mg": 1.47, "Pd": -2.73, "Pt": -3.17}, "mean_basin_volumes_Å3": {"Mg": 7.0, "Pd": 37.5, "Pt": 40.1}}, "ground_state": {"method": "r²SCAN", "program": "our DFT code", "energy_above_hull_meV_per_atom": 65, "magnetic_order": "none"}, "run_times": {"this_property": ["Our DFT code, r²SCAN single point with Bader charges (6 atoms, 972 k-points): 29 s on 4 vCPUs (AMD EPYC)."]}}